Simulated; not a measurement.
{"formula": "BaCuRuF7", "space_group": "Cc", "property": "orbital make-up of the electronic states", "method": {"name": "r²SCAN, with Löwdin's projections of the states", "program": "our DFT code", "known_error": "In our tests on 61 crystals, our DFT code and VASP agreed within 0.05 eV on a centre and 1 point on a share nine times in ten, but another choice of orbitals often changes a share by 10 to 60% of itself, and typically moves a centre by 0.1 eV, or by 0.3 for an early metal's d and 0.7 for a metal's p."}, "notes": ["Our DFT code projects the states on free atoms' orbitals, made orthogonal by Löwdin's method, and our own script averages over energy, so counts and shares are approximate.", "A shell's centre is the mean energy of the middle 80% of its filled states, over all its element's atoms, and its marks are the means around their 10% and 90% points. Its count includes its share of the bonds, so a formally empty shell has one too.", "What a shell has below the lowest energy that is counted, as in the 2s bands of N, O and F, is left out, so its count can be short.", "Energies are from the valence-band top, and states are counted down to −12 eV, or −17 for Ba 5p. A shell may have gaps between its marks, so its centre is a mean and needn't be a level. Weight in a distant band can pull a mark far out, and the centre too.", "The shares of the highest filled and the lowest empty state are means over any states that are degenerate with them. Those within 0.3 eV can differ, since a flatter band nearby can outweigh that state.", "The rest of the states lies in shells that aren't named, such as most elements' outer s, or in no orbital, as between the atoms. Most metals' empty p shells aren't projected on, so their neighbours' counts and shares take in part of that weight.", "The empty d shell of Ba is projected on for the shares, and not for the counts.", "The d shell of Ba is wide enough to take in part of the neighbours' states, so its weight in the filled states can be too high.", "These states are calculated without spin–orbit coupling, which would split Ba 5p.", "The remaining notes are on the crystal's structure and ground state.", "r²SCAN can choose the wrong magnetic order, or give one to a crystal that really has none."], "caution": "The crystal's structure or ground state is in some doubt; see the notes after the results.", "values": {"filled_shells": {"Ba 5p": {"electrons_per_atom": 6.0, "centre_eV": -11.79, "lower_mark_eV": -11.9, "upper_mark_eV": -10.8}, "Cu 3d": {"electrons_per_atom": 9.2, "centre_eV": -2.43, "lower_mark_eV": -5.4, "upper_mark_eV": -1.0}, "Ru 4d": {"electrons_per_atom": 6.0, "centre_eV": -2.47, "lower_mark_eV": -7.3, "upper_mark_eV": -0.2}, "F 2p": {"electrons_per_atom": 5.7, "centre_eV": -5.21, "lower_mark_eV": -7.1, "upper_mark_eV": -3.1}}, "shares_within_0.3_eV_of_the_valence_band_top_percent": {"Ru 4d": 77, "F 2p": 18, "Cu 3d": 4, "the rest": 1}, "shares_within_0.3_eV_of_the_conduction_band_bottom_percent": {"Ru 4d": 44, "Cu 3d": 35, "F 2p": 18, "the rest": 2}, "shares_of_the_highest_filled_state_percent": {"Ru 4d": 79, "F 2p": 19, "Cu 3d": 1, "the rest": 2}, "shares_of_the_lowest_empty_state_percent": {"Cu 3d": 66, "F 2p": 19, "Ru 4d": 11, "Ba 5d": 1, "the rest": 3}, "other_spins_edge_below_the_valence_band_top_eV": 0.41, "other_spins_edge_above_the_conduction_band_bottom_eV": 1.39, "top_and_bottom_have_opposite_spins": false}, "structure": {"cell": {"a": 10.822, "b": 10.066, "c": 5.642, "beta": 119.44}, "sites": [["Ba", "4a", 0, 0.1818, 0], ["Cu", "4a", 0.1906, 0.404, 0.6244], ["Ru", "4a", 0.3185, 0.1151, 0.8638], ["F", "4a", 0.0132, 0.3105, 0.5169], ["F", "4a", 0.1248, 0.4253, 0.2386], ["F", "4a", 0.1286, 0.0493, 0.7466], ["F", "4a", 0.2608, 0.2852, 0.9731], ["F", "4a", 0.265, 0.1936, 0.5095], ["F", "4a", 0.3749, 0.457, 0.7252], ["F", "4a", 0.3749, 0.0554, 0.2415]], "relaxed_in": "r²SCAN", "starting_structure": "a calculated one from the Open Quantum Materials Database"}, "ground_state": {"method": "r²SCAN", "program": "our DFT code", "energy_above_hull_meV_per_atom": 39, "magnetic_order": "ferromagnetic"}, "notes_on_the_results": {"notes": ["The highest energy at which Ba 5p holds most of the states is −11.60 eV, and the next band begins 3.75 eV above that.", "The remaining notes are on the crystal's structure and ground state.", "Without a U, the gap in r²SCAN of a compound with moments on an open d shell can be several times too narrow.", "The ground state leaves out spin–orbit coupling, which is strong on Ru, and can change or remove the moments, and with them the order and any gap."]}, "run_times": {"this_property": ["Our DFT code, r²SCAN single point with density of states, 2 runs (20 atoms, 150 k-points, 704-point k-mesh for the density of states, spin-polarised): 3.2 to 4.8 min each on 16 vCPUs (AMD EPYC).", "Of these, the runs added for the analysis of the shells (methods run: r²SCAN) used 52 vCPU-minutes.", "Of these, the runs added for the analysis of the band edges (methods run: r²SCAN) used 77 vCPU-minutes.", "A calculation may also rest on runs that weren't added for it."]}}